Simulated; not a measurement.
{"series": "The cleavage of WC-type crystals on (0 0 0 1)", "what_changes": "the crystal", "about": "These values are gathered from the members' own records, and the series may have further members that aren't given here. A pair of members is compared in the methods that have both. The methods disagree on it if two put it in opposite orders, each by more than any stated margin, and it's otherwise too close to tell if one is within that margin. Signs are counted likewise. A percentage is null where the mean size is within the margin. Agreement between methods doesn't show that they're right.", "quantities": [{"quantity": "the lowest relaxed work of separation, in J/m²", "methods_and_checks": ["The work of separation is the energy to part the crystal at a cut, per unit area, and so is the sum of the two new faces' energies. The rigid one moves the two sides apart with no atom relaxed, and the traction is its slope with the opening. r²SCAN relaxed a member in VASP 6.6.1 (a patched build), and any other functional is a single point on its structures, strained to its own lattice but for HSE06 and r²SCAN+rVV10. The main method missed its check against published measurements, most of them taken from abstracts or at second hand: Griffith's toughness was off by 64% (1.3 MPa√m) at the median of 12 measured planes of metallic crystals, and too low in 9, as plastic flow adds to the real one, and the order was right in 60% of the pairs whose measurements differ by over 30%. The plane of lowest toughness was one that is seen to cleave most readily in 36 of 47 crystals."], "members": [{"member": "MoC", "r2SCAN": 6.73, "PBEsol": 7.18, "RPBE": 5.71, "r2SCAN+rVV10": 7.5}, {"member": "MoP", "r2SCAN": 4.95, "PBEsol": 5.34, "RPBE": 4.12, "r2SCAN+rVV10": 5.57}, {"member": "TaN", "note": "From either of two starts, a single point for PBEsol's value kept under half the moments of the state that it repeats, so it may be another magnetic state's. From either of two starts, a single point for RPBE's value kept under half the moments of the state that it repeats, so it may be another magnetic state's. From either of two starts, a single point for r²SCAN+rVV10's value kept under half the moments of the state that it repeats, so it may be another magnetic state's. r²SCAN gave the host's atoms at the faces moments of up to 0.25 μB, though the crystal isn't a magnet. It tends to overstate metals' magnetism.", "r2SCAN": 7.03, "PBEsol": 7.25, "RPBE": 5.66, "r2SCAN+rVV10": 7.8}, {"member": "WC", "r2SCAN": 7.64, "PBEsol": 7.97, "RPBE": 6.55, "r2SCAN+rVV10": 8.45}], "agreement": {"margin": 0.03, "all methods": {"on_each_member's_sign": {"agree": 4, "disagree": 0}, "on_each_pair's_order": {"agree": 5, "disagree": 1}}, "PBEsol against r2SCAN": {"on_each_member's_sign": {"agree": 4, "disagree": 0}, "on_each_pair's_order": {"agree": 6, "disagree": 0}, "mean_difference": 0.347, "mean_absolute_difference_as_percent_of_the_mean_size": 5.3, "mean_absolute_difference_in_changes_between_members_as_percent_of_their_mean_size": 9.0}, "RPBE against r2SCAN": {"on_each_member's_sign": {"agree": 4, "disagree": 0}, "on_each_pair's_order": {"agree": 5, "disagree": 1}, "mean_difference": -1.08, "mean_absolute_difference_as_percent_of_the_mean_size": 16.4, "mean_absolute_difference_in_changes_between_members_as_percent_of_their_mean_size": 20.2}, "r2SCAN+rVV10 against r2SCAN": {"on_each_member's_sign": {"agree": 4, "disagree": 0}, "on_each_pair's_order": {"agree": 6, "disagree": 0}, "mean_difference": 0.742, "mean_absolute_difference_as_percent_of_the_mean_size": 11.3, "mean_absolute_difference_in_changes_between_members_as_percent_of_their_mean_size": 6.8}}}, {"quantity": "the rigid work of separation, in J/m²", "methods_and_checks": ["The work of separation is the energy to part the crystal at a cut, per unit area, and so is the sum of the two new faces' energies. The rigid one moves the two sides apart with no atom relaxed, and the traction is its slope with the opening. r²SCAN relaxed a member in VASP 6.6.1 (a patched build), and any other functional is a single point on its structures, strained to its own lattice but for HSE06 and r²SCAN+rVV10. The main method missed its check against published measurements, most of them taken from abstracts or at second hand: Griffith's toughness was off by 64% (1.3 MPa√m) at the median of 12 measured planes of metallic crystals, and too low in 9, as plastic flow adds to the real one, and the order was right in 60% of the pairs whose measurements differ by over 30%. The plane of lowest toughness was one that is seen to cleave most readily in 36 of 47 crystals."], "members": [{"member": "MoC", "r2SCAN": 11.64, "PBEsol": 11.86, "RPBE": 10.26, "r2SCAN+rVV10": 12.35}, {"member": "MoP", "r2SCAN": 6.4, "PBEsol": 6.67, "RPBE": 5.51, "r2SCAN+rVV10": 6.99}, {"member": "TaN", "note": "From either of two starts, a single point for PBEsol's value kept under half the moments of the state that it repeats, so it may be another magnetic state's. From either of two starts, a single point for RPBE's value kept under half the moments of the state that it repeats, so it may be another magnetic state's. From either of two starts, a single point for r²SCAN+rVV10's value kept under half the moments of the state that it repeats, so it may be another magnetic state's. r²SCAN gave the host's atoms at the faces moments of up to 0.25 μB, though the crystal isn't a magnet. It tends to overstate metals' magnetism.", "r2SCAN": 11.66, "PBEsol": 11.45, "RPBE": 9.83, "r2SCAN+rVV10": 12.44}, {"member": "WC", "r2SCAN": 12.4, "PBEsol": 12.53, "RPBE": 10.95, "r2SCAN+rVV10": 13.17}], "agreement": {"margin": 0.03, "all methods": {"on_each_member's_sign": {"agree": 4, "disagree": 0}, "on_each_pair's_order": {"agree": 5, "disagree": 1}}, "PBEsol against r2SCAN": {"on_each_member's_sign": {"agree": 4, "disagree": 0}, "on_each_pair's_order": {"agree": 5, "disagree": 0, "too_close_to_tell": 1}, "mean_difference": 0.102, "mean_absolute_difference_as_percent_of_the_mean_size": 2.0, "mean_absolute_difference_in_changes_between_members_as_percent_of_their_mean_size": 8.5}, "RPBE against r2SCAN": {"on_each_member's_sign": {"agree": 4, "disagree": 0}, "on_each_pair's_order": {"agree": 5, "disagree": 0, "too_close_to_tell": 1}, "mean_difference": -1.39, "mean_absolute_difference_as_percent_of_the_mean_size": 13.2, "mean_absolute_difference_in_changes_between_members_as_percent_of_their_mean_size": 16.0}, "r2SCAN+rVV10 against r2SCAN": {"on_each_member's_sign": {"agree": 4, "disagree": 0}, "on_each_pair's_order": {"agree": 5, "disagree": 0, "too_close_to_tell": 1}, "mean_difference": 0.712, "mean_absolute_difference_as_percent_of_the_mean_size": 6.8, "mean_absolute_difference_in_changes_between_members_as_percent_of_their_mean_size": 3.5}}}, {"quantity": "the peak of the rigid traction, in GPa", "methods_and_checks": ["The work of separation is the energy to part the crystal at a cut, per unit area, and so is the sum of the two new faces' energies. The rigid one moves the two sides apart with no atom relaxed, and the traction is its slope with the opening. r²SCAN relaxed a member in VASP 6.6.1 (a patched build), and any other functional is a single point on its structures, strained to its own lattice but for HSE06 and r²SCAN+rVV10. The main method missed its check against published measurements, most of them taken from abstracts or at second hand: Griffith's toughness was off by 64% (1.3 MPa√m) at the median of 12 measured planes of metallic crystals, and too low in 9, as plastic flow adds to the real one, and the order was right in 60% of the pairs whose measurements differ by over 30%. The plane of lowest toughness was one that is seen to cleave most readily in 36 of 47 crystals."], "members": [{"member": "MoC", "r2SCAN": 88.2, "PBEsol": 89.8, "RPBE": 80.2, "r2SCAN+rVV10": 89.9}, {"member": "MoP", "r2SCAN": 48.3, "PBEsol": 49.7, "RPBE": 43.4, "r2SCAN+rVV10": 49.6}, {"member": "TaN", "note": "From either of two starts, a single point for PBEsol's value kept under half the moments of the state that it repeats, so it may be another magnetic state's. From either of two starts, a single point for RPBE's value kept under half the moments of the state that it repeats, so it may be another magnetic state's. From either of two starts, a single point for r²SCAN+rVV10's value kept under half the moments of the state that it repeats, so it may be another magnetic state's. r²SCAN gave the host's atoms at the faces moments of up to 0.25 μB, though the crystal isn't a magnet. It tends to overstate metals' magnetism.", "r2SCAN": 94.2, "PBEsol": 91.6, "RPBE": 81.4, "r2SCAN+rVV10": 96.1}, {"member": "WC", "r2SCAN": 98.8, "PBEsol": 98.7, "RPBE": 89.5, "r2SCAN+rVV10": 100.5}], "agreement": {"margin": 0.3, "all methods": {"on_each_member's_sign": {"agree": 4, "disagree": 0}, "on_each_pair's_order": {"agree": 6, "disagree": 0}}, "PBEsol against r2SCAN": {"on_each_member's_sign": {"agree": 4, "disagree": 0}, "on_each_pair's_order": {"agree": 6, "disagree": 0}, "mean_difference": 0.075, "mean_absolute_difference_as_percent_of_the_mean_size": 1.7, "mean_absolute_difference_in_changes_between_members_as_percent_of_their_mean_size": 9.0}, "RPBE against r2SCAN": {"on_each_member's_sign": {"agree": 4, "disagree": 0}, "on_each_pair's_order": {"agree": 6, "disagree": 0}, "mean_difference": -8.75, "mean_absolute_difference_as_percent_of_the_mean_size": 10.6, "mean_absolute_difference_in_changes_between_members_as_percent_of_their_mean_size": 15.9}, "r2SCAN+rVV10 against r2SCAN": {"on_each_member's_sign": {"agree": 4, "disagree": 0}, "on_each_pair's_order": {"agree": 6, "disagree": 0}, "mean_difference": 1.65, "mean_absolute_difference_as_percent_of_the_mean_size": 2.0, "mean_absolute_difference_in_changes_between_members_as_percent_of_their_mean_size": 1.1}}}, {"quantity": "Griffith's toughness at its least, in MPa√m", "methods_and_checks": ["The work of separation is the energy to part the crystal at a cut, per unit area, and so is the sum of the two new faces' energies. The rigid one moves the two sides apart with no atom relaxed, and the traction is its slope with the opening. r²SCAN relaxed a member in VASP 6.6.1 (a patched build), and any other functional is a single point on its structures, strained to its own lattice but for HSE06 and r²SCAN+rVV10. The main method missed its check against published measurements, most of them taken from abstracts or at second hand: Griffith's toughness was off by 64% (1.3 MPa√m) at the median of 12 measured planes of metallic crystals, and too low in 9, as plastic flow adds to the real one, and the order was right in 60% of the pairs whose measurements differ by over 30%. The plane of lowest toughness was one that is seen to cleave most readily in 36 of 47 crystals."], "members": [{"member": "MoC", "r2SCAN": 2.26}, {"member": "MoP", "r2SCAN": 1.48}, {"member": "TaN", "note": "From either of two starts, a single point for PBEsol's value kept under half the moments of the state that it repeats, so it may be another magnetic state's. From either of two starts, a single point for RPBE's value kept under half the moments of the state that it repeats, so it may be another magnetic state's. From either of two starts, a single point for r²SCAN+rVV10's value kept under half the moments of the state that it repeats, so it may be another magnetic state's. r²SCAN gave the host's atoms at the faces moments of up to 0.25 μB, though the crystal isn't a magnet. It tends to overstate metals' magnetism.", "r2SCAN": 2.27}, {"member": "WC", "r2SCAN": 2.57}]}]}